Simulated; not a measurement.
{"formula": "Cs2CuAs", "space_group": "Cmcm", "property": "spin–orbit splittings at the band edges", "method": {"name": "r²SCAN with spin–orbit coupling", "program": "dft", "known_error": "In our tests on 11 semiconductors with no atom heavier than tellurium, r²SCAN's split-off energies were typically 5% under the measured ones (in Carrier and Wei, arXiv:cond-mat/0403409), while its gaps are usually too narrow, and its spin splittings have had only one test against measurement (Sakano et al., arXiv:1205.3005)."}, "notes": ["The bands, and so the gap, were made self-consistent with spin–orbit coupling, with no atom moved.", "The crystal has an inversion, which with time reversal keeps every level twofold, so no band's spins are split.", "Coordinates of k are in the reciprocal axes of the conventional cell.", "The remaining notes are on the crystal's structure and ground state.", "The gap in r²SCAN+rVV10 is typically 20 to 30% too narrow, by our tests."], "values": {"r²SCAN_gap_without_the_coupling_eV": 1.13, "r²SCAN_gap_with_the_coupling_eV": 1.13, "valence_top_at": "Γ", "conduction_bottom_at": "zone-boundary point k = (0.5, 0.5, 0)", "valence_spin_splitting_meV": 0, "valence_spin_splitting_coefficient_α_eV_Å": 0, "conduction_spin_splitting_meV": 0, "conduction_spin_splitting_coefficient_α_eV_Å": 0}, "structure": {"cell": {"a": 11.157, "b": 7.566, "c": 6.379}, "sites": [["Cs", "8g", 0.1672, 0.343, 0.25], ["Cu", "4a", 0, 0, 0], ["As", "4c", 0, 0.7781, 0.25]], "relaxed_in": "r²SCAN+rVV10", "starting_structure": "a guess, made by putting other elements into a known structure and scaling its cell"}, "ground_state": {"method": "r²SCAN+rVV10", "program": "dft", "energy_above_hull_meV_per_atom": 0, "magnetic_order": "none"}, "notes_on_the_results": {"notes": ["Without the coupling, neither edge is a threefold level that lies clear of the other bands, so no split-off energy is given."]}, "run_times": {"this_property": ["r²SCAN single point, 2 runs (8 atoms): 10 s (36 k-points) and 18 s (150 k-points) on 4 vCPUs (Intel Xeon).", "r²SCAN single point with band energies, 2 runs (8 atoms, 36 k-points): 15 s (bands at 19 k-points) and 19 s (bands at 57 k-points) on 4 vCPUs (Intel Xeon).", "r²SCAN+SOC single point with band energies (8 atoms, 36 k-points, with a search for the band edges over many further k-points): 9 s on 16 vCPUs (Intel Xeon).", "Together these used 6.5 vCPU-minutes."]}}